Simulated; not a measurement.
{"formula": "EuPd", "space_group": "Cmcm", "property": "Mössbauer parameters", "of": {"nucleus": "151Eu"}, "method": {"name": "r²SCAN", "program": "dft", "known_error": "In our tests its isomer shifts missed 26 measured ones by 1.3 mm/s on average, of a range of 14."}, "notes": ["The parameters are for atoms at rest. Velocities are for the γ ray of 21.54 keV. The coupling is eQVzz, for the ground level's tabulated quadrupole moment Q of +903 mb (Stone, IAEA, INDC(NDS)-0833, 2021).", "The isomer shift is against EuF₃, from the density at the nucleus by a straight line that is fitted to the measured shifts of 26 sites. It spreads the shifts of Eu(II) about half as widely again as they are measured. For Eu(III) it has held only in oxides and a fluoride. Beside Cl and Br, r²SCAN left that ion partly divalent, and its shift 4 mm/s too low. We haven't compared this nucleus's calculated couplings with measured ones.", "Spin–orbit coupling is left out, which can move the gradients at and beside Eu. In our tests it moved some heavy elements' by next to nothing, and Bi's in Bi₂Se₃ by over half.", "The gradients are those of the magnetic state, whose order, uneven filling of the orbitals or slight distortion can give a site a gradient or an asymmetry that the structure's symmetry forbids.", "In a metal, Eu that is really trivalent or of intermediate valence can come out too nearly divalent, with a shift that is several mm/s too low.", "The remaining notes are on the crystal's structure and ground state.", "r²SCAN puts Eu's filled 4f levels too high, which narrows the gap of a compound of divalent Eu or closes it, and its volume can be 5% too small.", "r²SCAN can choose the wrong magnetic order in a metal."], "caution": "The crystal's structure or ground state is in some doubt; see the notes after the results.", "values": {"sites": {"Eu": {"isomer_shift_mm_per_s": -5.1, "quadrupole_coupling_mm_per_s": -2.52, "Vzz_1e21_V_per_m2": -2.0, "asymmetry": 0.56, "Vzz_axis": "along a"}}}, "structure": {"cell": {"a": 4.039, "b": 11.107, "c": 4.429}, "sites": [["Eu", "4c", 0, 0.1398, 0.25], ["Pd", "4c", 0, 0.4213, 0.25]], "relaxed_in": "r²SCAN", "starting_structure": "a calculated one from the Materials Project"}, "ground_state": {"method": "r²SCAN", "program": "dft", "energy_above_hull_meV_per_atom": 0, "magnetic_order": "antiferromagnetic", "kind_of_order_is_decided_in_this_method": false}, "notes_on_the_results": {"notes": ["No hyperfine field is given, since in our tests at Eu and Gd its contact part was 3 to 8 times the whole measured field.", "The remaining notes are on the crystal's structure and ground state.", "The magnetic order is undecided, since the lowest states are too close to rank with confidence."]}, "run_times": {"this_property": ["r²SCAN single point with electric field gradients, 2 runs (8 atoms, spin-polarised): 42 s (880 k-points) and 50 s (2,040 k-points) on 16 vCPUs (AMD EPYC)."]}}